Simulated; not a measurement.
{"material": "amorphous Zn₀.₈Al₀.₂O₁.₁ on GaSb", "family": "amorphous insulators on silicon, germanium and other cubic channels", "design": {"channel": "GaSb", "host": "Zn", "guest": "Al", "share": 0.2, "nitrogen": 0}, "what": "one periodic stack of amorphous Zn₀.₈Al₀.₂O₁.₁ and GaSb(001), with two interfaces", "formula": "Al20Ga48Zn80O122Sb40", "method": "A stack is periodic, with two abrupt interfaces on GaSb(001), and has no native oxide, interlayer, hydrogen or fixed charge. Both of the channel's faces end in Ga. The insulator has just enough extra anions to take the electrons of the faces' cut bonds. The insulator was melted and quenched between the faces by the learned potential PET-MAD, with every mass set to 25 u, under restraints that keep the channel whole, its back bonds free of anions, the anions apart and the film unpolarised. Then r²SCAN relaxed it for up to about eight steps at one k-point, with the channel's inner planes held, and lined up the two sides by the potentials at their atoms. The insulator's edges are medians over 6 cells of the glass alone, which PET-MAD quenched and r²SCAN relaxed. They are from PBE0 with 1/ε∞ of exact exchange, in one snapshot of PET-MAD's zero-point and 300 K vibrations. The channel's edges are HSE06's at r²SCAN's lattice, with the valence edge raised as spin–orbit coupling raises r²SCAN's. The code is our DFT code, but for the channel's lattice and spin–orbit shift and the glass's ε∞, which are VASP's.", "check_against_measurements": {"summary": "This method failed its check, against internal photoemission from one group on 12 channels and photoemission from seven groups on silicon. Between channels, a change in the insulator's conduction edge over the channel's valence edge was 0.68 eV off (root mean square), where 0.5 was allowed and predicting no change gives 0.70. A change of insulator was 0.69 eV off for electrons, against 0.64, and 0.87 for holes, against 0.92. Without silica, both were about twice as far off as predicting no change. Against internal photoemission, the conduction edges of insulators other than silica lay 0.5 eV too low on silicon, on average, and 0.5 eV too high on germanium. Barriers for holes were 0.7 eV too high on average, and Al₂O₃'s and HfO₂'s on silicon 0.9 to 2.3 eV too high. Nine of the alloy channels weren't compared, SiGe among them. The channel's gap, which the barrier for electrons subtracts, is unchecked, as are the density, the permittivity and the bonds.", "properties": {}}, "caveats": ["The potential feels no long-range field, and it sets where the ions near the interface end up, and so the interface's dipole. Melting eight pairs again in r²SCAN moved their mean barriers by up to 0.7 eV, and the standard errors leave that out.", "A stack has a gap if r²SCAN gives it over 0.3 eV at its one k-point. The others are averaged in, and the mean is unsound if they are the majority.", "By our own rule, a cell is partly crystallised if its cations' strongest Bragg peak is over half a perfect crystal's. Glassy ones have 0.15 to 0.4 of it, and some lie between.", "The hybrid's gaps of these glasses can miss those of real films by about 2 eV either way. Silica's is 9.9 eV against a measured 8.9 (Afanas'ev and Stesmans, 2000)."], "this_stack": {"electron_barrier_ev": 0.094, "hole_barrier_ev": 3.312, "r2scan_gap_at_one_k_point_ev": 0.592}, "mean_of_all_stacks": {"electron_barrier_ev": 0.014, "hole_barrier_ev": 3.392, "percent_with_a_gap": 80.0}, "partly_crystallised": false, "strongest_bragg_peak_of_the_cations": 0.13, "mean_atom_of_the_channel_faces": {"bonds_to_insulator_anions": 2.062, "bonds_to_insulator_cations": 0.25, "bonds_along_the_face": 0.0, "share_with_under_four_bonds": 0.0}, "largest_force_left_ev_angstrom": 0.467, "quench_ps": 15.0, "structure_from_learned_potential": {"lattice_angstrom": [[12.272, 0.0, 0.0], [0.0, 12.272, 0.0], [0.0, 0.0, 36.116]], "sites_fractional": [["Ga", 0.974, 0.966, 0.4365], ["Ga", 0.2778, 0.2801, 0.4312], ["Ga", 0.9802, 0.4785, 0.424], ["Ga", 0.2744, 0.7744, 0.4177], ["Ga", 0.4725, 0.9766, 0.428], ["Ga", 0.7729, 0.2781, 0.4129], ["Ga", 0.4689, 0.485, 0.4274], ["Ga", 0.7877, 0.7534, 0.4256], ["Sb", 0.1294, 0.3709, 0.3855], ["Sb", 0.3749, 0.1284, 0.3857], ["Sb", 0.1201, 0.8854, 0.3844], ["Sb", 0.3775, 0.6242, 0.38], ["Sb", 0.6162, 0.386, 0.3815], ["Sb", 0.8829, 0.1142, 0.3851], ["Sb", 0.6289, 0.8702, 0.3882], ["Sb", 0.8825, 0.6207, 0.3794], ["Ga", 0.0033, 0.2465, 0.3419], ["Ga", 0.2498, 0.0057, 0.3413], ["Ga", 0.005, 0.7541, 0.34], ["Ga", 0.247, 0.4985, 0.3406], ["Ga", 0.4991, 0.2485, 0.3406], ["Ga", 0.7483, 0.9973, 0.3423], ["Ga", 0.5062, 0.7524, 0.341], ["Ga", 0.748, 0.5024, 0.339], ["Sb", 0.125, 0.125, 0.2973], ["Sb", 0.375, 0.375, 0.2973], ["Sb", 0.125, 0.625, 0.2973], ["Sb", 0.375, 0.875, 0.2973], ["Sb", 0.625, 0.125, 0.2973], ["Sb", 0.875, 0.375, 0.2973], ["Sb", 0.625, 0.625, 0.2973], ["Sb", 0.875, 0.875, 0.2973], ["Ga", 0.0, 0.0, 0.2548], ["Ga", 0.25, 0.25, 0.2548], ["Ga", 0.0, 0.5, 0.2548], ["Ga", 0.25, 0.75, 0.2548], ["Ga", 0.5, 0.0, 0.2548], ["Ga", 0.75, 0.25, 0.2548], ["Ga", 0.5, 0.5, 0.2548], ["Ga", 0.75, 0.75, 0.2548], ["Sb", 0.125, 0.375, 0.2124], ["Sb", 0.375, 0.125, 0.2124], ["Sb", 0.125, 0.875, 0.2124], ["Sb", 0.375, 0.625, 0.2124], ["Sb", 0.625, 0.375, 0.2124], ["Sb", 0.875, 0.125, 0.2124], ["Sb", 0.625, 0.875, 0.2124], ["Sb", 0.875, 0.625, 0.2124], ["Ga", 0.0, 0.25, 0.1699], ["Ga", 0.25, 0.0, 0.1699], ["Ga", 0.0, 0.75, 0.1699], ["Ga", 0.25, 0.5, 0.1699], ["Ga", 0.5, 0.25, 0.1699], ["Ga", 0.75, 0.0, 0.1699], ["Ga", 0.5, 0.75, 0.1699], ["Ga", 0.75, 0.5, 0.1699], ["Sb", 0.125, 0.125, 0.1274], ["Sb", 0.375, 0.375, 0.1274], ["Sb", 0.125, 0.625, 0.1274], ["Sb", 0.375, 0.875, 0.1274], ["Sb", 0.625, 0.125, 0.1274], ["Sb", 0.875, 0.375, 0.1274], ["Sb", 0.625, 0.625, 0.1274], ["Sb", 0.875, 0.875, 0.1274], ["Ga", 0.0015, 0.9989, 0.0873], ["Ga", 0.2507, 0.2529, 0.0806], ["Ga", 0.0023, 0.5001, 0.0804], ["Ga", 0.2526, 0.7466, 0.0831], ["Ga", 0.5043, 0.9961, 0.081], ["Ga", 0.7543, 0.2458, 0.087], ["Ga", 0.4938, 0.5072, 0.0846], ["Ga", 0.7445, 0.7561, 0.0848], ["Sb", 0.1295, 0.3762, 0.0323], ["Sb", 0.3881, 0.1351, 0.0369], ["Sb", 0.1263, 0.8809, 0.045], ["Sb", 0.379, 0.6274, 0.0354], ["Sb", 0.6393, 0.3878, 0.0496], ["Sb", 0.8806, 0.1242, 0.046], ["Sb", 0.6265, 0.8664, 0.0367], ["Sb", 0.8722, 0.6394, 0.0416], ["Ga", 0.0056, 0.2242, 0.9967], ["Ga", 0.2226, 0.0345, 0.0027], ["Ga", 0.9854, 0.7817, 0.9994], ["Ga", 0.2923, 0.4749, 0.9879], ["Ga", 0.5215, 0.2918, 0.001], ["Ga", 0.786, 0.9807, 0.0015], ["Ga", 0.5304, 0.707, 0.9858], ["Ga", 0.726, 0.5276, 0.0011], ["Al", 0.6193, 0.3416, 0.8034], ["Zn", 0.0356, 0.9722, 0.7634], ["O", 0.4857, 0.3898, 0.8107], ["O", 0.2296, 0.9504, 0.5108], ["Zn", 0.8789, 0.5546, 0.499], ["Zn", 0.8694, 0.8753, 0.9217], ["Zn", 0.0558, 0.9819, 0.9552], ["O", 0.7919, 0.2933, 0.5853], ["O", 0.3234, 0.9425, 0.8903], ["O", 0.9793, 0.5439, 0.7778], ["Zn", 0.5212, 0.3789, 0.5435], ["O", 0.4038, 0.3701, 0.9806], ["Zn", 0.6264, 0.6423, 0.4894], ["O", 0.0178, 0.4719, 0.9278], ["Al", 0.5628, 0.6239, 0.8637], ["O", 0.3064, 0.3203, 0.5627], ["Zn", 0.7611, 0.2263, 0.9536], ["O", 0.6693, 0.5492, 0.7122], ["Zn", 0.4202, 0.0663, 0.8982], ["O", 0.1459, 0.1368, 0.5525], ["Zn", 0.7854, 0.9821, 0.8404], ["Al", 0.5925, 0.2542, 0.8823], ["O", 0.7084, 0.4346, 0.7823], ["O", 0.2578, 0.8288, 0.7363], ["O", 0.5896, 0.5654, 0.9774], ["O", 0.1478, 0.7044, 0.585], ["Al", 0.2177, 0.2268, 0.8812], ["O", 0.7065, 0.189, 0.9023], ["O", 0.0361, 0.7064, 0.9586], ["O", 0.0338, 0.7923, 0.7762], ["O", 0.5534, 0.3129, 0.5927], ["Al", 0.1976, 0.2279, 0.662], ["O", 0.0191, 0.699, 0.8637], ["Zn", 0.4492, 0.9585, 0.6022], ["Zn", 0.8878, 0.9016, 0.5862], ["O", 0.704, 0.5449, 0.6105], ["O", 0.9031, 0.0641, 0.5842], ["Zn", 0.8712, 0.7858, 0.5011], ["Zn", 0.4149, 0.4099, 0.858], ["O", 0.1311, 0.1114, 0.6395], ["O", 0.9044, 0.3887, 0.7218], ["Zn", 0.7476, 0.6465, 0.5737], ["Zn", 0.9837, 0.8593, 0.6831], ["Al", 0.8623, 0.2728, 0.6976], ["Al", 0.1905, 0.397, 0.8185], ["Zn", 0.1126, 0.7576, 0.8284], ["Zn", 0.3744, 0.568, 0.4995], ["Zn", 0.9992, 0.6944, 0.5649], ["O", 0.1077, 0.2911, 0.9031], ["O", 0.3645, 0.3939, 0.4455], ["Zn", 0.0892, 0.7549, 0.911], ["Zn", 0.0842, 0.8921, 0.5183], ["Zn", 0.3658, 0.6342, 0.808], ["Zn", 0.7492, 0.5823, 0.7975], ["O", 0.5316, 0.9267, 0.6462], ["Zn", 0.5272, 0.7776, 0.6522], ["O", 0.7066, 0.0534, 0.7337], ["O", 0.9226, 0.7085, 0.6928], ["O", 0.8335, 0.8045, 0.8307], ["O", 0.6251, 0.3096, 0.9633], ["O", 0.7193, 0.2271, 0.4578], ["O", 0.1426, 0.6505, 0.7223], ["O", 0.3681, 0.713, 0.6763], ["O", 0.9206, 0.2641, 0.9558], ["O", 0.9034, 0.2098, 0.5193], ["O", 0.5302, 0.9681, 0.9213], ["Al", 0.1642, 0.7424, 0.7597], ["O", 0.8375, 0.4199, 0.5206], ["Zn", 0.9746, 0.6291, 0.7352], ["O", 0.9217, 0.2572, 0.6535], ["Zn", 0.6064, 0.1926, 0.6216], ["Zn", 0.558, 0.0894, 0.8179], ["Zn", 0.342, 0.6214, 0.9086], ["O", 0.3198, 0.1864, 0.913], ["O", 0.8856, 0.9453, 0.7714], ["O", 0.2447, 0.7403, 0.8944], ["Zn", 0.8426, 0.1723, 0.6165], ["O", 0.6456, 0.5421, 0.8945], ["O", 0.8844, 0.8498, 0.4489], ["Al", 0.3975, 0.6024, 0.6456], ["Zn", 0.7466, 0.4245, 0.7312], ["O", 0.1273, 0.4869, 0.8492], ["O", 0.3999, 0.7805, 0.8303], ["Zn", 0.4595, 0.8779, 0.7963], ["Zn", 0.8338, 0.3045, 0.4834], ["Zn", 0.6723, 0.0361, 0.9191], ["Al", 0.1558, 0.8373, 0.6015], ["Zn", 0.627, 0.9401, 0.7516], ["Zn", 0.9994, 0.547, 0.8307], ["O", 0.3786, 0.7254, 0.526], ["O", 0.6706, 0.7254, 0.6699], ["O", 0.1368, 0.2231, 0.7055], ["O", 0.6406, 0.7737, 0.9548], ["O", 0.45, 0.5167, 0.5476], ["O", 0.0123, 0.3512, 0.5747], ["Zn", 0.1537, 0.4584, 0.9016], ["Zn", 0.7977, 0.7764, 0.6439], ["O", 0.5795, 0.7591, 0.8807], ["Zn", 0.4856, 0.0218, 0.52], ["O", 0.8753, 0.3745, 0.436], ["O", 0.2136, 0.6761, 0.7983], ["O", 0.1664, 0.3356, 0.6315], ["O", 0.7689, 0.9457, 0.8903], ["O", 0.166, 0.0566, 0.7695], ["Zn", 0.7937, 0.038, 0.69], ["O", 0.8945, 0.1441, 0.7183], ["Zn", 0.3771, 0.3132, 0.9328], ["Zn", 0.7685, 0.4544, 0.8731], ["Zn", 0.3318, 0.4662, 0.5776], ["O", 0.4034, 0.616, 0.7531], ["Al", 0.8755, 0.7038, 0.8633], ["O", 0.2178, 0.5654, 0.5132], ["O", 0.2147, 0.7233, 0.461], ["Zn", 0.8095, 0.2239, 0.8587], ["O", 0.6234, 0.6506, 0.8206], ["Zn", 0.2599, 0.5398, 0.739], ["O", 0.7402, 0.0728, 0.9661], ["Zn", 0.2137, 0.9794, 0.6499], ["Zn", 0.0567, 0.0751, 0.592], ["O", 0.3755, 0.8676, 0.4426], ["Zn", 0.4937, 0.6786, 0.5617], ["O", 0.2759, 0.3305, 0.8518], ["Al", 0.4151, 0.117, 0.6719], ["Zn", 0.6732, 0.8648, 0.5484], ["Zn", 0.2513, 0.6767, 0.5502], ["O", 0.8519, 0.922, 0.6619], ["Zn", 0.1745, 0.2186, 0.7577], ["O", 0.0706, 0.9645, 0.7088], ["Zn", 0.4277, 0.1322, 0.7565], ["O", 0.4755, 0.678, 0.6137], ["O", 0.519, 0.0505, 0.4704], ["Zn", 0.8858, 0.059, 0.5263], ["O", 0.2376, 0.2132, 0.4757], ["Zn", 0.2333, 0.9835, 0.7279], ["O", 0.0357, 0.9116, 0.9082], ["O", 0.7159, 0.1061, 0.6419], ["O", 0.9215, 0.7328, 0.6119], ["Zn", 0.6907, 0.4007, 0.5971], ["O", 0.1328, 0.8351, 0.6502], ["O", 0.2826, 0.4561, 0.7856], ["O", 0.0168, 0.0112, 0.4848], ["Zn", 0.3963, 0.377, 0.6875], ["O", 0.4843, 0.5083, 0.6675], ["O", 0.3877, 0.1174, 0.5463], ["O", 0.8432, 0.5731, 0.8444], ["O", 0.0996, 0.3202, 0.7903], ["Zn", 0.3164, 0.8315, 0.492], ["Zn", 0.3476, 0.2422, 0.5123], ["O", 0.7371, 0.8498, 0.5981], ["O", 0.0459, 0.7415, 0.5114], ["Zn", 0.5904, 0.4475, 0.9373], ["O", 0.7953, 0.5284, 0.9559], ["Al", 0.19, 0.4684, 0.6505], ["O", 0.8448, 0.7187, 0.9098], ["O", 0.2817, 0.4936, 0.9345], ["O", 0.8659, 0.6594, 0.5395], ["O", 0.2773, 0.9242, 0.5999], ["Al", 0.8869, 0.8086, 0.7846], ["Zn", 0.145, 0.9851, 0.8798], ["O", 0.7681, 0.6723, 0.4697], ["O", 0.6335, 0.7053, 0.5386], ["Zn", 0.9382, 0.5881, 0.947], ["O", 0.6714, 0.3294, 0.8489], ["O", 0.2154, 0.9409, 0.9628], ["Zn", 0.2162, 0.7508, 0.6859], ["O", 0.4984, 0.1325, 0.71], ["O", 0.5014, 0.3552, 0.9007], ["O", 0.5228, 0.835, 0.7496], ["O", 0.6356, 0.9454, 0.81], ["Zn", 0.1528, 0.2873, 0.5721], ["Al", 0.5492, 0.828, 0.9216], ["Zn", 0.984, 0.641, 0.6483], ["Zn", 0.6758, 0.9584, 0.6301], ["O", 0.326, 0.2386, 0.7708], ["O", 0.906, 0.9009, 0.9759], ["O", 0.1913, 0.8924, 0.8351], ["O", 0.8778, 0.3442, 0.8823], ["O", 0.5328, 0.93, 0.5573], ["O", 0.5146, 0.1484, 0.8639], ["O", 0.4673, 0.3857, 0.7347], ["Al", 0.8918, 0.3198, 0.5513], ["Zn", 0.3151, 0.8564, 0.9376], ["O", 0.8086, 0.7061, 0.7629], ["Zn", 0.2575, 0.0446, 0.8141], ["Al", 0.1219, 0.6406, 0.4855], ["O", 0.1829, 0.1137, 0.8545], ["Zn", 0.5201, 0.5335, 0.7292], ["O", 0.4249, 0.5733, 0.8629], ["Al", 0.9774, 0.3381, 0.9174], ["Zn", 0.1422, 0.106, 0.4971], ["O", 0.8207, 0.1209, 0.8205], ["O", 0.7198, 0.293, 0.7001], ["O", 0.317, 0.0208, 0.6852], ["O", 0.4328, 0.7507, 0.9422], ["O", 0.4088, 0.0273, 0.7963], ["O", 0.4619, 0.1162, 0.6243], ["Al", 0.3016, 0.8329, 0.8601], ["O", 0.8224, 0.913, 0.53], ["O", 0.505, 0.5686, 0.4691], ["Zn", 0.404, 0.2203, 0.5893], ["Zn", 0.7142, 0.6514, 0.931], ["Zn", 0.5808, 0.1954, 0.4741], ["Zn", 0.0331, 0.1117, 0.6935], ["O", 0.5965, 0.2109, 0.7823], ["O", 0.2882, 0.5362, 0.6218], ["Zn", 0.8248, 0.0949, 0.7686], ["Zn", 0.997, 0.3955, 0.7624], ["O", 0.0974, 0.1094, 0.9829], ["Zn", 0.4076, 0.7563, 0.7282], ["O", 0.3409, 0.242, 0.6651], ["Zn", 0.2643, 0.0247, 0.5571], ["O", 0.0545, 0.5103, 0.6468], ["O", 0.0575, 0.9097, 0.5749], ["Zn", 0.6528, 0.8034, 0.8336], ["Zn", 0.7404, 0.6931, 0.7165], ["O", 0.0141, 0.5567, 0.4674], ["O", 0.2592, 0.4631, 0.6923], ["Zn", 0.6291, 0.2001, 0.7283], ["Al", 0.3915, 0.3642, 0.7751], ["Zn", 0.6345, 0.5636, 0.658], ["Zn", 0.9981, 0.3703, 0.6282], ["O", 0.498, 0.2845, 0.5046]]}, "structure_after_r2scan": {"lattice_angstrom": [[12.272, 0.0, 0.0], [0.0, 12.272, 0.0], [0.0, 0.0, 36.116]], "sites_fractional": [["Ga", 0.9669, 0.963, 0.4358], ["Ga", 0.2861, 0.2618, 0.4324], ["Ga", 0.9769, 0.4712, 0.4253], ["Ga", 0.2792, 0.7557, 0.4221], ["Ga", 0.4671, 0.9745, 0.4314], ["Ga", 0.7653, 0.2765, 0.4127], ["Ga", 0.4739, 0.471, 0.4279], ["Ga", 0.7795, 0.7506, 0.4228], ["Sb", 0.1344, 0.3676, 0.3889], ["Sb", 0.3738, 0.1178, 0.3849], ["Sb", 0.1233, 0.8746, 0.389], ["Sb", 0.3804, 0.6152, 0.3806], ["Sb", 0.618, 0.386, 0.3787], ["Sb", 0.8794, 0.1132, 0.3864], ["Sb", 0.6235, 0.8708, 0.3891], ["Sb", 0.8846, 0.617, 0.3799], ["Ga", 0.0046, 0.246, 0.3431], ["Ga", 0.2442, 0.998, 0.3416], ["Ga", 0.0059, 0.7532, 0.3406], ["Ga", 0.2448, 0.4961, 0.3406], ["Ga", 0.4973, 0.2458, 0.3403], ["Ga", 0.7463, 0.9965, 0.3424], ["Ga", 0.5051, 0.7502, 0.3411], ["Ga", 0.7506, 0.5041, 0.3379], ["Sb", 0.125, 0.125, 0.2973], ["Sb", 0.375, 0.375, 0.2973], ["Sb", 0.125, 0.625, 0.2973], ["Sb", 0.375, 0.875, 0.2973], ["Sb", 0.625, 0.125, 0.2973], ["Sb", 0.875, 0.375, 0.2973], ["Sb", 0.625, 0.625, 0.2973], ["Sb", 0.875, 0.875, 0.2973], ["Ga", 0.0, 0.0, 0.2548], ["Ga", 0.25, 0.25, 0.2548], ["Ga", 0.0, 0.5, 0.2548], ["Ga", 0.25, 0.75, 0.2548], ["Ga", 0.5, 0.0, 0.2548], ["Ga", 0.75, 0.25, 0.2548], ["Ga", 0.5, 0.5, 0.2548], ["Ga", 0.75, 0.75, 0.2548], ["Sb", 0.125, 0.375, 0.2124], ["Sb", 0.375, 0.125, 0.2124], ["Sb", 0.125, 0.875, 0.2124], ["Sb", 0.375, 0.625, 0.2124], ["Sb", 0.625, 0.375, 0.2124], ["Sb", 0.875, 0.125, 0.2124], ["Sb", 0.625, 0.875, 0.2124], ["Sb", 0.875, 0.625, 0.2124], ["Ga", 0.0, 0.25, 0.1699], ["Ga", 0.25, 0.0, 0.1699], ["Ga", 0.0, 0.75, 0.1699], ["Ga", 0.25, 0.5, 0.1699], ["Ga", 0.5, 0.25, 0.1699], ["Ga", 0.75, 0.0, 0.1699], ["Ga", 0.5, 0.75, 0.1699], ["Ga", 0.75, 0.5, 0.1699], ["Sb", 0.125, 0.125, 0.1274], ["Sb", 0.375, 0.375, 0.1274], ["Sb", 0.125, 0.625, 0.1274], ["Sb", 0.375, 0.875, 0.1274], ["Sb", 0.625, 0.125, 0.1274], ["Sb", 0.875, 0.375, 0.1274], ["Sb", 0.625, 0.625, 0.1274], ["Sb", 0.875, 0.875, 0.1274], ["Ga", 0.0003, 0.9995, 0.0873], ["Ga", 0.25, 0.2526, 0.0803], ["Ga", 0.0016, 0.4999, 0.0803], ["Ga", 0.252, 0.7461, 0.083], ["Ga", 0.5038, 0.9957, 0.0809], ["Ga", 0.7535, 0.2462, 0.0872], ["Ga", 0.492, 0.5086, 0.0848], ["Ga", 0.7434, 0.7563, 0.0849], ["Sb", 0.1244, 0.3722, 0.0317], ["Sb", 0.3833, 0.1308, 0.0362], ["Sb", 0.1209, 0.8764, 0.0449], ["Sb", 0.3724, 0.622, 0.0346], ["Sb", 0.6337, 0.3848, 0.0499], ["Sb", 0.8751, 0.1206, 0.0456], ["Sb", 0.6216, 0.8624, 0.0366], ["Sb", 0.8666, 0.6348, 0.0415], ["Ga", 0.9993, 0.2196, 0.9964], ["Ga", 0.2162, 0.0286, 0.003], ["Ga", 0.978, 0.7766, 0.9995], ["Ga", 0.2832, 0.4696, 0.9871], ["Ga", 0.5128, 0.2874, 0.0022], ["Ga", 0.7793, 0.9768, 0.0016], ["Ga", 0.5218, 0.7016, 0.9857], ["Ga", 0.7179, 0.5214, 0.0015], ["Al", 0.604, 0.3322, 0.8022], ["Zn", 0.0211, 0.965, 0.7675], ["O", 0.471, 0.3802, 0.8106], ["O", 0.2144, 0.9492, 0.5108], ["Zn", 0.8755, 0.5603, 0.4985], ["Zn", 0.8612, 0.8707, 0.9217], ["Zn", 0.049, 0.9753, 0.9559], ["O", 0.777, 0.2989, 0.5832], ["O", 0.3112, 0.9346, 0.8882], ["O", 0.9423, 0.5321, 0.7793], ["Zn", 0.4981, 0.3721, 0.5471], ["O", 0.3972, 0.3667, 0.9795], ["Zn", 0.6176, 0.639, 0.4888], ["O", 0.0025, 0.4672, 0.926], ["Al", 0.5513, 0.611, 0.863], ["O", 0.2919, 0.3175, 0.5641], ["Zn", 0.7513, 0.2191, 0.9532], ["O", 0.6525, 0.5453, 0.7087], ["Zn", 0.4103, 0.0555, 0.8954], ["O", 0.1258, 0.1338, 0.5524], ["Zn", 0.7762, 0.9678, 0.8383], ["Al", 0.5811, 0.2457, 0.8812], ["O", 0.6921, 0.4227, 0.7797], ["O", 0.2366, 0.8184, 0.7353], ["O", 0.581, 0.5593, 0.9776], ["O", 0.1306, 0.697, 0.5894], ["Al", 0.2057, 0.2212, 0.8814], ["O", 0.6939, 0.1827, 0.9022], ["O", 0.0272, 0.6996, 0.9588], ["O", 0.0139, 0.7809, 0.7761], ["O", 0.5383, 0.3183, 0.5985], ["Al", 0.1693, 0.2225, 0.6637], ["O", 0.0022, 0.6913, 0.8643], ["Zn", 0.4276, 0.9907, 0.5974], ["Zn", 0.8654, 0.9126, 0.5807], ["O", 0.6839, 0.5494, 0.6074], ["O", 0.8888, 0.071, 0.5804], ["Zn", 0.8369, 0.7943, 0.4977], ["Zn", 0.4018, 0.4016, 0.8587], ["O", 0.1079, 0.1028, 0.6414], ["O", 0.8796, 0.3778, 0.7212], ["Zn", 0.751, 0.6572, 0.5753], ["Zn", 0.9683, 0.8479, 0.6852], ["Al", 0.8409, 0.2642, 0.6951], ["Al", 0.1755, 0.3922, 0.8185], ["Zn", 0.0945, 0.7489, 0.8288], ["Zn", 0.3657, 0.589, 0.497], ["Zn", 0.9877, 0.6957, 0.5658], ["O", 0.0988, 0.2866, 0.9045], ["O", 0.4063, 0.3459, 0.4475], ["Zn", 0.0773, 0.7464, 0.9109], ["Zn", 0.0687, 0.8842, 0.5162], ["Zn", 0.3473, 0.6245, 0.8061], ["Zn", 0.7406, 0.5687, 0.7959], ["O", 0.5049, 0.9245, 0.6369], ["Zn", 0.5146, 0.779, 0.6455], ["O", 0.6884, 0.0371, 0.7308], ["O", 0.9023, 0.697, 0.694], ["O", 0.8155, 0.7922, 0.8306], ["O", 0.6149, 0.302, 0.964], ["O", 0.6875, 0.2473, 0.4561], ["O", 0.1197, 0.639, 0.7234], ["O", 0.3384, 0.7024, 0.6733], ["O", 0.9114, 0.2571, 0.9557], ["O", 0.88, 0.2187, 0.5159], ["O", 0.521, 0.9581, 0.9191], ["Al", 0.1452, 0.7335, 0.7595], ["O", 0.8203, 0.4316, 0.521], ["Zn", 0.9558, 0.6198, 0.7371], ["O", 0.899, 0.2546, 0.6511], ["Zn", 0.5931, 0.2076, 0.6321], ["Zn", 0.5534, 0.0743, 0.8178], ["Zn", 0.3345, 0.619, 0.9091], ["O", 0.3099, 0.1759, 0.9119], ["O", 0.871, 0.9403, 0.7763], ["O", 0.231, 0.7336, 0.8935], ["Zn", 0.82, 0.1735, 0.6128], ["O", 0.6326, 0.5314, 0.895], ["O", 0.8762, 0.8469, 0.4475], ["Al", 0.3761, 0.5935, 0.6432], ["Zn", 0.7219, 0.4167, 0.7278], ["O", 0.1114, 0.4799, 0.8495], ["O", 0.3829, 0.7703, 0.8288], ["Zn", 0.4332, 0.8696, 0.7936], ["Zn", 0.8, 0.3186, 0.4835], ["Zn", 0.6629, 0.0283, 0.9183], ["Al", 0.1272, 0.8315, 0.6037], ["Zn", 0.6054, 0.9274, 0.7493], ["Zn", 0.9804, 0.5338, 0.8321], ["O", 0.3662, 0.7317, 0.5296], ["O", 0.6528, 0.7282, 0.668], ["O", 0.1062, 0.2167, 0.7068], ["O", 0.6274, 0.7658, 0.9535], ["O", 0.4377, 0.512, 0.5452], ["O", 0.9977, 0.3512, 0.5728], ["Zn", 0.1427, 0.455, 0.9024], ["Zn", 0.777, 0.7879, 0.6417], ["O", 0.5695, 0.7478, 0.8788], ["Zn", 0.5017, 0.0773, 0.5256], ["O", 0.8658, 0.3735, 0.4366], ["O", 0.1946, 0.6687, 0.7982], ["O", 0.1449, 0.3258, 0.6309], ["O", 0.7668, 0.9458, 0.8896], ["O", 0.1506, 0.0518, 0.7708], ["Zn", 0.7697, 0.0288, 0.685], ["O", 0.8692, 0.1357, 0.716], ["Zn", 0.3729, 0.294, 0.9345], ["Zn", 0.7547, 0.4427, 0.873], ["Zn", 0.2908, 0.4791, 0.566], ["O", 0.3842, 0.6101, 0.7508], ["Al", 0.8589, 0.695, 0.8642], ["O", 0.2163, 0.5475, 0.5219], ["O", 0.2403, 0.6678, 0.4621], ["Zn", 0.7956, 0.2132, 0.8578], ["O", 0.6104, 0.6332, 0.8192], ["Zn", 0.2424, 0.5315, 0.7375], ["O", 0.729, 0.0656, 0.9658], ["Zn", 0.1978, 0.9724, 0.6506], ["Zn", 0.0381, 0.0744, 0.5933], ["O", 0.3745, 0.8585, 0.4465], ["Zn", 0.4886, 0.6599, 0.5618], ["O", 0.2618, 0.3244, 0.8515], ["Al", 0.3916, 0.1168, 0.6759], ["Zn", 0.6562, 0.8653, 0.5442], ["Zn", 0.2272, 0.6948, 0.5494], ["O", 0.8485, 0.9174, 0.661], ["Zn", 0.1574, 0.2135, 0.7576], ["O", 0.0496, 0.9537, 0.7131], ["Zn", 0.4169, 0.1332, 0.761], ["O", 0.4631, 0.6661, 0.6134], ["O", 0.4982, 0.0623, 0.4719], ["Zn", 0.871, 0.0677, 0.5221], ["O", 0.2353, 0.2043, 0.4779], ["Zn", 0.2131, 0.9737, 0.729], ["O", 0.0267, 0.9049, 0.9089], ["O", 0.6999, 0.0987, 0.6389], ["O", 0.8823, 0.6995, 0.61], ["Zn", 0.6756, 0.4048, 0.5954], ["O", 0.1064, 0.8304, 0.6523], ["O", 0.2683, 0.4544, 0.7862], ["O", 0.0048, 0.0065, 0.4855], ["Zn", 0.3744, 0.3747, 0.6872], ["O", 0.4641, 0.5049, 0.6675], ["O", 0.3707, 0.1006, 0.5599], ["O", 0.8264, 0.5638, 0.8457], ["O", 0.0833, 0.3198, 0.7893], ["Zn", 0.3243, 0.8473, 0.4965], ["Zn", 0.3298, 0.2293, 0.5187], ["O", 0.726, 0.8511, 0.5946], ["O", 0.083, 0.7288, 0.5153], ["Zn", 0.5772, 0.4387, 0.9382], ["O", 0.7861, 0.5219, 0.9564], ["Al", 0.1718, 0.4618, 0.6473], ["O", 0.8317, 0.7129, 0.9109], ["O", 0.2675, 0.4956, 0.9351], ["O", 0.8625, 0.6766, 0.5351], ["O", 0.2435, 0.9193, 0.6007], ["Al", 0.8678, 0.8, 0.7846], ["Zn", 0.1307, 0.9783, 0.879], ["O", 0.7558, 0.6737, 0.4679], ["O", 0.623, 0.7081, 0.5377], ["Zn", 0.9264, 0.5849, 0.9461], ["O", 0.6585, 0.321, 0.8476], ["O", 0.2089, 0.9349, 0.9629], ["Zn", 0.1897, 0.736, 0.685], ["O", 0.4781, 0.1264, 0.7129], ["O", 0.49, 0.3441, 0.9007], ["O", 0.4956, 0.8291, 0.7471], ["O", 0.6215, 0.9306, 0.8073], ["Zn", 0.1367, 0.2829, 0.5728], ["Al", 0.5377, 0.8176, 0.9195], ["Zn", 0.9491, 0.6235, 0.6493], ["Zn", 0.6387, 0.973, 0.6135], ["O", 0.3078, 0.2366, 0.7716], ["O", 0.8993, 0.8966, 0.9762], ["O", 0.1739, 0.8848, 0.8345], ["O", 0.8661, 0.333, 0.8815], ["O", 0.5618, 0.9804, 0.5609], ["O", 0.5056, 0.1392, 0.8623], ["O", 0.4478, 0.3829, 0.7341], ["Al", 0.8764, 0.3252, 0.5491], ["Zn", 0.3038, 0.8504, 0.9359], ["O", 0.7871, 0.7026, 0.7618], ["Zn", 0.2439, 0.0418, 0.8149], ["Al", 0.1293, 0.6164, 0.4883], ["O", 0.167, 0.1088, 0.8549], ["Zn", 0.5016, 0.5304, 0.7257], ["O", 0.4128, 0.5639, 0.8634], ["Al", 0.9659, 0.3316, 0.9169], ["Zn", 0.1321, 0.0997, 0.4959], ["O", 0.7929, 0.1126, 0.8186], ["O", 0.6959, 0.282, 0.6954], ["O", 0.2972, 0.0146, 0.6868], ["O", 0.4204, 0.7426, 0.9401], ["O", 0.3939, 0.0209, 0.798], ["O", 0.4513, 0.1308, 0.6312], ["Al", 0.2857, 0.8244, 0.8587], ["O", 0.8026, 0.9233, 0.5259], ["O", 0.4986, 0.5623, 0.4688], ["Zn", 0.388, 0.2327, 0.5966], ["Zn", 0.7016, 0.6411, 0.9313], ["Zn", 0.5413, 0.218, 0.4666], ["Zn", 0.011, 0.0963, 0.6957], ["O", 0.5797, 0.2005, 0.7812], ["O", 0.2723, 0.5226, 0.6181], ["Zn", 0.8028, 0.0834, 0.7665], ["Zn", 0.9723, 0.386, 0.762], ["O", 0.0907, 0.1032, 0.9836], ["Zn", 0.3864, 0.748, 0.7234], ["O", 0.3115, 0.237, 0.6695], ["Zn", 0.237, 0.0185, 0.5584], ["O", 0.0355, 0.5031, 0.6451], ["O", 0.0277, 0.8949, 0.5745], ["Zn", 0.6336, 0.7874, 0.8293], ["Zn", 0.7303, 0.6857, 0.7131], ["O", 0.0135, 0.547, 0.4699], ["O", 0.2369, 0.4592, 0.6901], ["Zn", 0.615, 0.1875, 0.7271], ["Al", 0.3755, 0.3614, 0.7751], ["Zn", 0.6123, 0.5669, 0.6545], ["Zn", 0.9771, 0.3657, 0.6262], ["O", 0.4911, 0.2451, 0.5176]]}, "definitions": "The barrier for holes is the channel's valence edge less the insulator's, and that for electrons is the insulator's conduction edge less the channel's. By our own rule, the glass's valence edge passes over one filled level for every 20 anions, which in oxides usually puts it 0.2 to 0.7 eV under the highest, and with nitrogen can put it further. Its conduction edge passes over up to as many empty levels that are spread over fewer than ten atoms.", "run_times": ["r²SCAN and HSE06 on the channel's crystal in our DFT code (8 atoms): 64 s on 16 vCPUs (AMD EPYC).", "melt, quench and vibrations of the glass with PET-MAD, 6 runs (147 atoms): 2,968 to 3,508 s each on 4 vCPUs (AMD EPYC, Intel Xeon).", "r²SCAN relaxation of the glass in our DFT code, 6 runs (147 atoms): 330 to 1,006 s each on 16 vCPUs (Intel Xeon).", "levels of the glass in our DFT code, once with HSE06 and twice with dielectric-dependent PBE0, 6 runs (147 atoms): 983 to 1,627 s each on 16 vCPUs (Intel Xeon).", "melt and quench of the insulator on the channel with PET-MAD, 10 runs (310 atoms): 1,059 to 1,862 s each on 16 vCPUs (AMD EPYC, Intel Xeon).", "r²SCAN relaxation of the stack in our DFT code, 10 runs (310 atoms): 411 to 1,276 s each on 16 vCPUs (AMD EPYC, Intel Xeon)."]}